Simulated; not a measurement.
{"series": "dissociative adsorption, as the crystal changes (reaction: GeH₄(g) → GeH₃* + H*; face: (110); cover of the other sites: none; site: two bonded surface atoms)", "what_changes": "the crystal", "about": "These values are gathered from the members' own records, and the series may have further members that aren't given here. A pair of members is compared in the methods that have both. The methods disagree on it if two put it in opposite orders, each by more than any stated margin, and it's otherwise too close to tell if one is within that margin. Signs are counted likewise. A percentage is null where the mean size is within the margin. Agreement between methods doesn't show that they're right.", "quantities": [{"quantity": "the barrier from the lowest earlier minimum on the surface to the saddle, in eV", "methods_and_checks": ["Plane-wave PAW DFT on slabs in the DFT code, with no zero-point terms. A learned potential proposed the structures, r²SCAN+rVV10 converged them, and any other method is a single point on those. This sort of step missed our check against measurements. Against 3 measured activation energies of hydrides' and HCl's sticking on Si(001) and Ge(001), with zero-point terms added and the lowest of our mechanisms for each, r²SCAN+rVV10 was off by 0.33 eV on average (98% of their mean size), and too low in each. On the same structures the error was 0.26 eV (77%) in HSE06-D3(BJ), 0.21 eV (62%) in rev-vdW-DF2, 0.19 eV (57%) in RPBE. An apparent activation energy of sticking is only a rough measure of the saddle's energy from the gas. RPBE has no dispersion term, so can put a state that dispersion binds, as it does a large adsorbed molecule, far too high. The methods' agreement is therefore also counted without it."], "members": [{"member": "GaAs, at two bonded surface atoms (bare Ga and bare As)", "note": "Its reaction energy is for the product in which GeH₃ goes to the As atom and H to the Ga atom, and its other values are for a path on which GeH₃ goes to the Ga atom and H to the As atom.", "r²SCAN+rVV10": 1.17, "HSE06-D3(BJ)": 1.19, "rev-vdW-DF2": 1.12, "RPBE": 1.19, "ωB97M-V": 1.47}, {"member": "GaSb, at two bonded surface atoms (bare Ga and bare Sb)", "note": "Its reaction energy is for the product in which GeH₃ goes to the Sb atom and H to the Ga atom, and its other values are for a path on which GeH₃ goes to the Ga atom and H to the Sb atom.", "r²SCAN+rVV10": 1.01, "HSE06-D3(BJ)": 1.04, "rev-vdW-DF2": 0.98, "RPBE": 1.04, "ωB97M-V": 1.31}, {"member": "InAs, at two bonded surface atoms (bare In and bare As)", "r²SCAN+rVV10": 1.28, "HSE06-D3(BJ)": 1.3, "rev-vdW-DF2": 1.21, "RPBE": 1.28, "ωB97M-V": 1.59}, {"member": "InP, at two bonded surface atoms (bare In and bare P)", "r²SCAN+rVV10": 1.29, "HSE06-D3(BJ)": 1.32, "rev-vdW-DF2": 1.23, "RPBE": 1.28, "ωB97M-V": 1.61}], "agreement": {"margin": 0.03, "all methods but RPBE": {"on_each_member's_sign": {"agree": 4, "disagree": 0}, "on_each_pair's_order": {"agree": 5, "disagree": 0, "too_close_to_tell": 1}}, "all methods": {"on_each_member's_sign": {"agree": 4, "disagree": 0}, "on_each_pair's_order": {"agree": 5, "disagree": 0, "too_close_to_tell": 1}}, "HSE06-D3(BJ) against r²SCAN+rVV10": {"on_each_member's_sign": {"agree": 4, "disagree": 0}, "on_each_pair's_order": {"agree": 5, "disagree": 0, "too_close_to_tell": 1}, "mean_difference": 0.025, "mean_absolute_difference_as_percent_of_the_mean_size": 2.1, "mean_absolute_difference_in_changes_between_members_as_percent_of_their_mean_size": 4.2}, "rev-vdW-DF2 against r²SCAN+rVV10": {"on_each_member's_sign": {"agree": 4, "disagree": 0}, "on_each_pair's_order": {"agree": 5, "disagree": 0, "too_close_to_tell": 1}, "mean_difference": -0.0525, "mean_absolute_difference_as_percent_of_the_mean_size": 4.4, "mean_absolute_difference_in_changes_between_members_as_percent_of_their_mean_size": 13.7}, "ωB97M-V against r²SCAN+rVV10": {"on_each_member's_sign": {"agree": 4, "disagree": 0}, "on_each_pair's_order": {"agree": 5, "disagree": 0, "too_close_to_tell": 1}, "mean_difference": 0.308, "mean_absolute_difference_as_percent_of_the_mean_size": 25.9, "mean_absolute_difference_in_changes_between_members_as_percent_of_their_mean_size": 7.4}, "RPBE against r²SCAN+rVV10": {"on_each_member's_sign": {"agree": 4, "disagree": 0}, "on_each_pair's_order": {"agree": 5, "disagree": 0, "too_close_to_tell": 1}, "mean_difference": 0.01, "mean_absolute_difference_as_percent_of_the_mean_size": 1.3, "mean_absolute_difference_in_changes_between_members_as_percent_of_their_mean_size": 14.7}}}, {"quantity": "the largest rise on the whole way from the reactants to the products, any desorption included, in eV", "methods_and_checks": ["Plane-wave PAW DFT on slabs in the DFT code, with no zero-point terms. A learned potential proposed the structures, r²SCAN+rVV10 converged them, and any other method is a single point on those. This sort of step missed our check against measurements. Against 3 measured activation energies of hydrides' and HCl's sticking on Si(001) and Ge(001), with zero-point terms added and the lowest of our mechanisms for each, r²SCAN+rVV10 was off by 0.33 eV on average (98% of their mean size), and too low in each. On the same structures the error was 0.26 eV (77%) in HSE06-D3(BJ), 0.21 eV (62%) in rev-vdW-DF2, 0.19 eV (57%) in RPBE. An apparent activation energy of sticking is only a rough measure of the saddle's energy from the gas. RPBE has no dispersion term, so can put a state that dispersion binds, as it does a large adsorbed molecule, far too high. The methods' agreement is therefore also counted without it."], "members": [{"member": "GaAs, at two bonded surface atoms (bare Ga and bare As)", "note": "Its reaction energy is for the product in which GeH₃ goes to the As atom and H to the Ga atom, and its other values are for a path on which GeH₃ goes to the Ga atom and H to the As atom.", "r²SCAN+rVV10": 1.17, "HSE06-D3(BJ)": 1.19, "rev-vdW-DF2": 1.12, "RPBE": 1.32, "ωB97M-V": 1.47}, {"member": "GaSb, at two bonded surface atoms (bare Ga and bare Sb)", "note": "Its reaction energy is for the product in which GeH₃ goes to the Sb atom and H to the Ga atom, and its other values are for a path on which GeH₃ goes to the Ga atom and H to the Sb atom.", "r²SCAN+rVV10": 1.01, "HSE06-D3(BJ)": 1.04, "rev-vdW-DF2": 0.98, "RPBE": 1.17, "ωB97M-V": 1.31}, {"member": "InAs, at two bonded surface atoms (bare In and bare As)", "r²SCAN+rVV10": 1.28, "HSE06-D3(BJ)": 1.3, "rev-vdW-DF2": 1.21, "RPBE": 1.39, "ωB97M-V": 1.59}, {"member": "InP, at two bonded surface atoms (bare In and bare P)", "r²SCAN+rVV10": 1.29, "HSE06-D3(BJ)": 1.32, "rev-vdW-DF2": 1.23, "RPBE": 1.38, "ωB97M-V": 1.61}], "agreement": {"margin": 0.03, "all methods but RPBE": {"on_each_member's_sign": {"agree": 4, "disagree": 0}, "on_each_pair's_order": {"agree": 5, "disagree": 0, "too_close_to_tell": 1}}, "all methods": {"on_each_member's_sign": {"agree": 4, "disagree": 0}, "on_each_pair's_order": {"agree": 5, "disagree": 0, "too_close_to_tell": 1}}, "HSE06-D3(BJ) against r²SCAN+rVV10": {"on_each_member's_sign": {"agree": 4, "disagree": 0}, "on_each_pair's_order": {"agree": 5, "disagree": 0, "too_close_to_tell": 1}, "mean_difference": 0.025, "mean_absolute_difference_as_percent_of_the_mean_size": 2.1, "mean_absolute_difference_in_changes_between_members_as_percent_of_their_mean_size": 4.2}, "rev-vdW-DF2 against r²SCAN+rVV10": {"on_each_member's_sign": {"agree": 4, "disagree": 0}, "on_each_pair's_order": {"agree": 5, "disagree": 0, "too_close_to_tell": 1}, "mean_difference": -0.0525, "mean_absolute_difference_as_percent_of_the_mean_size": 4.4, "mean_absolute_difference_in_changes_between_members_as_percent_of_their_mean_size": 13.7}, "ωB97M-V against r²SCAN+rVV10": {"on_each_member's_sign": {"agree": 4, "disagree": 0}, "on_each_pair's_order": {"agree": 5, "disagree": 0, "too_close_to_tell": 1}, "mean_difference": 0.308, "mean_absolute_difference_as_percent_of_the_mean_size": 25.9, "mean_absolute_difference_in_changes_between_members_as_percent_of_their_mean_size": 7.4}, "RPBE against r²SCAN+rVV10": {"on_each_member's_sign": {"agree": 4, "disagree": 0}, "on_each_pair's_order": {"agree": 5, "disagree": 0, "too_close_to_tell": 1}, "mean_difference": 0.127, "mean_absolute_difference_as_percent_of_the_mean_size": 10.7, "mean_absolute_difference_in_changes_between_members_as_percent_of_their_mean_size": 26.3}}}, {"quantity": "the saddle's energy from the gas, in eV", "methods_and_checks": ["Plane-wave PAW DFT on slabs in the DFT code, with no zero-point terms. A learned potential proposed the structures, r²SCAN+rVV10 converged them, and any other method is a single point on those. This sort of step missed our check against measurements. Against 3 measured activation energies of hydrides' and HCl's sticking on Si(001) and Ge(001), with zero-point terms added and the lowest of our mechanisms for each, r²SCAN+rVV10 was off by 0.33 eV on average (98% of their mean size), and too low in each. On the same structures the error was 0.26 eV (77%) in HSE06-D3(BJ), 0.21 eV (62%) in rev-vdW-DF2, 0.19 eV (57%) in RPBE. An apparent activation energy of sticking is only a rough measure of the saddle's energy from the gas. RPBE has no dispersion term, so can put a state that dispersion binds, as it does a large adsorbed molecule, far too high. The methods' agreement is therefore also counted without it."], "members": [{"member": "GaAs, at two bonded surface atoms (bare Ga and bare As)", "note": "Its reaction energy is for the product in which GeH₃ goes to the As atom and H to the Ga atom, and its other values are for a path on which GeH₃ goes to the Ga atom and H to the As atom.", "r²SCAN+rVV10": 0.8, "HSE06-D3(BJ)": 0.71, "rev-vdW-DF2": 0.83, "RPBE": 1.32, "ωB97M-V": 1.08}, {"member": "GaSb, at two bonded surface atoms (bare Ga and bare Sb)", "note": "Its reaction energy is for the product in which GeH₃ goes to the Sb atom and H to the Ga atom, and its other values are for a path on which GeH₃ goes to the Ga atom and H to the Sb atom.", "r²SCAN+rVV10": 0.67, "HSE06-D3(BJ)": 0.57, "rev-vdW-DF2": 0.7, "RPBE": 1.17, "ωB97M-V": 0.93}, {"member": "InAs, at two bonded surface atoms (bare In and bare As)", "r²SCAN+rVV10": 0.94, "HSE06-D3(BJ)": 0.86, "rev-vdW-DF2": 0.94, "RPBE": 1.39, "ωB97M-V": 1.22}, {"member": "InP, at two bonded surface atoms (bare In and bare P)", "r²SCAN+rVV10": 0.92, "HSE06-D3(BJ)": 0.85, "rev-vdW-DF2": 0.92, "RPBE": 1.38, "ωB97M-V": 1.22}], "agreement": {"margin": 0.03, "all methods but RPBE": {"on_each_member's_sign": {"agree": 4, "disagree": 0}, "on_each_pair's_order": {"agree": 5, "disagree": 0, "too_close_to_tell": 1}}, "all methods": {"on_each_member's_sign": {"agree": 4, "disagree": 0}, "on_each_pair's_order": {"agree": 5, "disagree": 0, "too_close_to_tell": 1}}, "HSE06-D3(BJ) against r²SCAN+rVV10": {"on_each_member's_sign": {"agree": 4, "disagree": 0}, "on_each_pair's_order": {"agree": 5, "disagree": 0, "too_close_to_tell": 1}, "mean_difference": -0.085, "mean_absolute_difference_as_percent_of_the_mean_size": 10.2, "mean_absolute_difference_in_changes_between_members_as_percent_of_their_mean_size": 10.8}, "rev-vdW-DF2 against r²SCAN+rVV10": {"on_each_member's_sign": {"agree": 4, "disagree": 0}, "on_each_pair's_order": {"agree": 5, "disagree": 0, "too_close_to_tell": 1}, "mean_difference": 0.015, "mean_absolute_difference_as_percent_of_the_mean_size": 1.8, "mean_absolute_difference_in_changes_between_members_as_percent_of_their_mean_size": 12.9}, "ωB97M-V against r²SCAN+rVV10": {"on_each_member's_sign": {"agree": 4, "disagree": 0}, "on_each_pair's_order": {"agree": 5, "disagree": 0, "too_close_to_tell": 1}, "mean_difference": 0.28, "mean_absolute_difference_as_percent_of_the_mean_size": 33.6, "mean_absolute_difference_in_changes_between_members_as_percent_of_their_mean_size": 12.9}, "RPBE against r²SCAN+rVV10": {"on_each_member's_sign": {"agree": 4, "disagree": 0}, "on_each_pair's_order": {"agree": 5, "disagree": 0, "too_close_to_tell": 1}, "mean_difference": 0.482, "mean_absolute_difference_as_percent_of_the_mean_size": 58.0, "mean_absolute_difference_in_changes_between_members_as_percent_of_their_mean_size": 26.9}}}, {"quantity": "the adsorption energy, in eV", "methods_and_checks": ["Plane-wave PAW DFT on slabs in the DFT code, with no zero-point terms. A learned potential proposed the structures, r²SCAN+rVV10 converged them, and any other method is a single point on those. This sort of step missed our check against measurements. Against 3 measured activation energies of hydrides' and HCl's sticking on Si(001) and Ge(001), with zero-point terms added and the lowest of our mechanisms for each, r²SCAN+rVV10 was off by 0.33 eV on average (98% of their mean size), and too low in each. On the same structures the error was 0.26 eV (77%) in HSE06-D3(BJ), 0.21 eV (62%) in rev-vdW-DF2, 0.19 eV (57%) in RPBE. An apparent activation energy of sticking is only a rough measure of the saddle's energy from the gas. RPBE has no dispersion term, so can put a state that dispersion binds, as it does a large adsorbed molecule, far too high. The methods' agreement is therefore also counted without it."], "members": [{"member": "GaAs, at two bonded surface atoms (bare Ga and bare As)", "note": "Its reaction energy is for the product in which GeH₃ goes to the As atom and H to the Ga atom, and its other values are for a path on which GeH₃ goes to the Ga atom and H to the As atom.", "r²SCAN+rVV10": -0.37, "HSE06-D3(BJ)": -0.48, "rev-vdW-DF2": -0.29, "RPBE": 0.13, "ωB97M-V": -0.39}, {"member": "GaSb, at two bonded surface atoms (bare Ga and bare Sb)", "note": "Its reaction energy is for the product in which GeH₃ goes to the Sb atom and H to the Ga atom, and its other values are for a path on which GeH₃ goes to the Ga atom and H to the Sb atom.", "r²SCAN+rVV10": -0.34, "HSE06-D3(BJ)": -0.47, "rev-vdW-DF2": -0.28, "RPBE": 0.12, "ωB97M-V": -0.38}, {"member": "InAs, at two bonded surface atoms (bare In and bare As)", "r²SCAN+rVV10": -0.34, "HSE06-D3(BJ)": -0.44, "rev-vdW-DF2": -0.27, "RPBE": 0.11, "ωB97M-V": -0.37}, {"member": "InP, at two bonded surface atoms (bare In and bare P)", "r²SCAN+rVV10": -0.37, "HSE06-D3(BJ)": -0.46, "rev-vdW-DF2": -0.3, "RPBE": 0.09, "ωB97M-V": -0.39}], "agreement": {"margin": 0.03, "all methods but RPBE": {"on_each_member's_sign": {"agree": 4, "disagree": 0}, "on_each_pair's_order": {"agree": 0, "disagree": 0, "too_close_to_tell": 6}}, "all methods": {"on_each_member's_sign": {"agree": 0, "disagree": 4}, "on_each_pair's_order": {"agree": 0, "disagree": 0, "too_close_to_tell": 6}}, "HSE06-D3(BJ) against r²SCAN+rVV10": {"on_each_member's_sign": {"agree": 4, "disagree": 0}, "on_each_pair's_order": {"agree": 0, "disagree": 0, "too_close_to_tell": 6}, "mean_difference": -0.107, "mean_absolute_difference_as_percent_of_the_mean_size": 30.3, "mean_absolute_difference_in_changes_between_members_as_percent_of_their_mean_size": null}, "rev-vdW-DF2 against r²SCAN+rVV10": {"on_each_member's_sign": {"agree": 4, "disagree": 0}, "on_each_pair's_order": {"agree": 0, "disagree": 0, "too_close_to_tell": 6}, "mean_difference": 0.07, "mean_absolute_difference_as_percent_of_the_mean_size": 19.7, "mean_absolute_difference_in_changes_between_members_as_percent_of_their_mean_size": null}, "ωB97M-V against r²SCAN+rVV10": {"on_each_member's_sign": {"agree": 4, "disagree": 0}, "on_each_pair's_order": {"agree": 0, "disagree": 0, "too_close_to_tell": 6}, "mean_difference": -0.0275, "mean_absolute_difference_as_percent_of_the_mean_size": 7.7, "mean_absolute_difference_in_changes_between_members_as_percent_of_their_mean_size": null}, "RPBE against r²SCAN+rVV10": {"on_each_member's_sign": {"agree": 0, "disagree": 4}, "on_each_pair's_order": {"agree": 0, "disagree": 0, "too_close_to_tell": 6}, "mean_difference": 0.468, "mean_absolute_difference_as_percent_of_the_mean_size": 131.7, "mean_absolute_difference_in_changes_between_members_as_percent_of_their_mean_size": null}}}, {"quantity": "the reaction energy, in eV", "methods_and_checks": ["Plane-wave PAW DFT on slabs in the DFT code, with no zero-point terms. A learned potential proposed the structures, r²SCAN+rVV10 converged them, and any other method is a single point on those. This sort of step missed our check against measurements. Against 3 measured activation energies of hydrides' and HCl's sticking on Si(001) and Ge(001), with zero-point terms added and the lowest of our mechanisms for each, r²SCAN+rVV10 was off by 0.33 eV on average (98% of their mean size), and too low in each. On the same structures the error was 0.26 eV (77%) in HSE06-D3(BJ), 0.21 eV (62%) in rev-vdW-DF2, 0.19 eV (57%) in RPBE. An apparent activation energy of sticking is only a rough measure of the saddle's energy from the gas. RPBE has no dispersion term, so can put a state that dispersion binds, as it does a large adsorbed molecule, far too high. The methods' agreement is therefore also counted without it."], "members": [{"member": "GaAs, at two bonded surface atoms (bare Ga and bare As)", "note": "Its reaction energy is for the product in which GeH₃ goes to the As atom and H to the Ga atom, and its other values are for a path on which GeH₃ goes to the Ga atom and H to the As atom.", "r²SCAN+rVV10": -0.75, "HSE06-D3(BJ)": -0.91, "rev-vdW-DF2": -0.58, "RPBE": -0.02, "ωB97M-V": -0.8}, {"member": "GaSb, at two bonded surface atoms (bare Ga and bare Sb)", "note": "Its reaction energy is for the product in which GeH₃ goes to the Sb atom and H to the Ga atom, and its other values are for a path on which GeH₃ goes to the Ga atom and H to the Sb atom.", "r²SCAN+rVV10": -0.64, "HSE06-D3(BJ)": -0.82, "rev-vdW-DF2": -0.48, "RPBE": 0.01, "ωB97M-V": -0.71}, {"member": "InAs, at two bonded surface atoms (bare In and bare As)", "r²SCAN+rVV10": -0.5, "HSE06-D3(BJ)": -0.67, "rev-vdW-DF2": -0.39, "RPBE": 0.01, "ωB97M-V": -0.57}, {"member": "InP, at two bonded surface atoms (bare In and bare P)", "r²SCAN+rVV10": -0.84, "HSE06-D3(BJ)": -1.01, "rev-vdW-DF2": -0.75, "RPBE": -0.33, "ωB97M-V": -0.9}], "agreement": {"margin": 0.03, "all methods but RPBE": {"on_each_member's_sign": {"agree": 4, "disagree": 0}, "on_each_pair's_order": {"agree": 6, "disagree": 0}}, "all methods": {"on_each_member's_sign": {"agree": 1, "disagree": 0, "too_close_to_tell": 3}, "on_each_pair's_order": {"agree": 3, "disagree": 0, "too_close_to_tell": 3}}, "HSE06-D3(BJ) against r²SCAN+rVV10": {"on_each_member's_sign": {"agree": 4, "disagree": 0}, "on_each_pair's_order": {"agree": 6, "disagree": 0}, "mean_difference": -0.17, "mean_absolute_difference_as_percent_of_the_mean_size": 24.9, "mean_absolute_difference_in_changes_between_members_as_percent_of_their_mean_size": 5.3}, "rev-vdW-DF2 against r²SCAN+rVV10": {"on_each_member's_sign": {"agree": 4, "disagree": 0}, "on_each_pair's_order": {"agree": 6, "disagree": 0}, "mean_difference": 0.133, "mean_absolute_difference_as_percent_of_the_mean_size": 19.4, "mean_absolute_difference_in_changes_between_members_as_percent_of_their_mean_size": 25.7}, "ωB97M-V against r²SCAN+rVV10": {"on_each_member's_sign": {"agree": 4, "disagree": 0}, "on_each_pair's_order": {"agree": 6, "disagree": 0}, "mean_difference": -0.0625, "mean_absolute_difference_as_percent_of_the_mean_size": 9.2, "mean_absolute_difference_in_changes_between_members_as_percent_of_their_mean_size": 6.2}, "RPBE against r²SCAN+rVV10": {"on_each_member's_sign": {"agree": 1, "disagree": 0, "too_close_to_tell": 3}, "on_each_pair's_order": {"agree": 3, "disagree": 0, "too_close_to_tell": 3}, "mean_difference": 0.6, "mean_absolute_difference_as_percent_of_the_mean_size": 87.9, "mean_absolute_difference_in_changes_between_members_as_percent_of_their_mean_size": 70.8}}}]}